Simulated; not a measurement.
{"formula": "Ga3AlP4", "space_group": "I-42m", "property": "point defect", "of": {"defect": "Al on Ga's site", "site": ["Ga", "2a", 0, 0, 0]}, "method": {"name": "r²SCAN supercell at one k-point, searched from several starting structures in PBEsol, corrected for its size, and set against HSE06's band edges", "program": "VASP 6.6.1, with our DFT code for the band edges and the permittivity, and pydefect 0.10.1 for the correction", "known_error": "This sort of defect wasn't checked systematically, but donors' levels deeper than 0.1 eV were 0.4 eV from measured ones on average, and anion vacancies' 0.6 eV; formation energies were 0.5 eV off for Schottky and Frenkel pairs, nearly all in halides, and a like calculation of neutral oxygen vacancies was 0.8 eV off."}, "notes": ["An electron that might trap itself beside it wasn't sought. Only the nearest neighbours are listed, so longer bonds may be left out.", "The remaining notes are on the crystal's structure and ground state.", "The gap in r²SCAN is typically 20 to 30% too narrow, by our tests."], "caution": "Some of these results are doubtful; see the notes after them.", "structure": {"cell": {"a": 5.459, "c": 10.918}, "sites": [["Ga", "2a", 0, 0, 0], ["Ga", "4d", 0, 0.5, 0.25], ["Al", "2b", 0, 0, 0.5], ["P", "8i", 0.2503, 0.2503, 0.375]], "relaxed_in": "r²SCAN", "starting_structure": "a calculated one from the Alexandria database"}, "values": {"host_band_gap_eV": 2.29, "stable_charges": [0], "transition_levels": [], "formation_energy_with_fermi_level_at_valence_band_top_eV": {"0": -0.01}, "formation_energy_with_fermi_level_in_mid_gap_eV": -0.01, "growth_for_these_energies": {"favours_the_defect": "most", "chemical_potentials_from_elements_at_0_K_eV": {"Al": -1.49, "Ga": -1.05}, "in_equilibrium_with": ["solid AlP from the Materials Project", "solid GaP from the Materials Project"]}}, "ground_state": {"method": "r²SCAN", "program": "our DFT code", "energy_above_hull_meV_per_atom": 3, "magnetic_order": "none"}, "notes_on_the_results": {"notes": ["Charges from +2 to −2 were calculated, in a supercell of 48 atoms whose images lie 10.2 Å apart. There, at one mean-value k-point, away from Γ, VASP relaxed 17 defect structures with PBEsol, and then, with r²SCAN, the best at each charge that the defect held. A relaxation stops, often at its first step in the second functional, once it is predicted to gain under 4 meV more in the first or 8 meV in the second, and that gain is counted. One that runs out of steps may have up to 50 meV left. The size correction (after Kumagai and Oba) uses a static permittivity of 10.9. Of two sites it is on the one that is lowest at a charge of 0, by 0.00 eV in PBEsol. Its other charges were started only there, and on another site its levels may differ.", "Aligned by the mean electrostatic potential, HSE06's valence-band top lies 0.27 eV below r²SCAN's, and its conduction-band bottom 0.12 eV above r²SCAN's, whose gap is 1.89 eV with the supercell's settings. Unless it is said below, a deep level stays put while those edges move, so its depth changes by that edge's shift.", "The defect is neutral at every Fermi level, with no level in the gap.", "At a charge of 0, it has 4 P at 2.36 Å, where Ga had 4 P at 2.36 Å.", "These energies put the crystal 3 meV per atom above its competing phases of other formulas, which is within the functional's error, so it is taken as level with them, which narrows the chemical potentials' range or fixes them.", "With the Fermi level at the valence-band top, the formation energy is 1.82 eV at a charge of +2. By these runs that charge is never stable, and in a larger cell the defect may not keep it.", "When neutral it costs about nothing, so it mixes freely with the host."]}, "run_times": {"this_property": ["Our DFT code, r²SCAN single point (8 atoms, 75 k-points): 3 s on 4 vCPUs (AMD EPYC 9R45).", "Our DFT code, HSE06 single point with band energies (8 atoms, 75 k-points, bands at 3 k-points): 34 s on 16 vCPUs (AMD EPYC).", "Our DFT code, r²SCAN single point with band energies (8 atoms, 147 k-points, bands at 4 k-points): 13 s on 4 vCPUs (Intel Xeon Platinum 8259CL).", "Our DFT code, r²SCAN DFPT Γ-point phonons, permittivity and Born charges with their ground state (8 atoms, 5×5×5 k-mesh, further k-points of its own for the field's response): 97 s on 4 vCPUs (Intel Xeon Platinum 8259CL).", "pydefect, finite-size charge corrections, 14 runs: 2 s each on 4 vCPUs (AMD EPYC), summing to 28 s.", "Its runs, timed or not, include those on the perfect crystal, and any on an element, but not those behind its hull of competing phases."]}}